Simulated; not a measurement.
{"formula": "AlF3", "space_group": "R-3c", "property": "a dopant's or impurity's charge states, levels and formation energy", "of": {"defect": "Sr on Al's site"}, "series": ["Guests on Al's site in AlF3 (R-3c)", "Sr on Al's site in different crystals"], "results": {"r²SCAN": {"method": {"name": "r²SCAN supercell at one k-point, searched from several starting structures in PBEsol, corrected for its size, and set against HSE06's band edges", "program": "VASP 6.6.1 for the supercells and the alignment of the band edges, and our DFT code for the host's permittivities, gap in HSE06 and competing phases, with our own scripts for the search, the relaxations and the size correction", "known_error": "As it's run here, 23 levels of single acceptors were 0.20 eV from measured ones on average, or 48% of their mean depth, and mostly too deep. It gave no value for 1 more, which may be the harder ones. The tests of the method as it's run here weren't blind: the calculation, and our rules for which values count, were refined after results on those cases had been seen, though nothing was fitted to them. With earlier builds and no larger supercell, a blind test missed our pass mark on 15 acceptors, whose depths were 0.20 eV from measured ones on average (75% of the mean depth), and mostly too large. Formation energies were checked only for 8 interstitial 3d metals in Si, and were 0.43 eV (16%) from measured ones on average, and mostly too low.", "formation_energies": "They are VASP's, and aren't shifted to our DFT code's, since no repeat in that code gave one. Only one of the host's elements is set by our DFT code's formation energy of the host. VASP's PAW files here are lighter, and on 247 binary compounds such files' formation energies differed from our DFT code's by 2% on average, but by up to 0.6 eV an ion in oxides."}, "values": {"stable_charges": null, "transition_levels": null, "formation_energy_with_fermi_level_at_valence_band_top_eV": null, "formation_energy_with_fermi_level_in_mid_gap_eV": null}}, "HSE06": {"method": {"name": "HSE06 supercell at one k-point, with the atoms relaxed from where r²SCAN left them after a search in PBEsol, and also from where the other hybrid did, and corrected for its size", "program": "Our DFT code, after the semilocal runs in VASP 6.6.1, with our own scripts for the search, the relaxations and the size correction", "known_error": "As it's run here, 22 levels of single acceptors were 0.12 eV from measured ones on average, or 29% of their mean depth. It gave no value for 2 more, which may be the harder ones. The tests of the method as it's run here weren't blind: the calculation, and our rules for which values count, were refined after results on those cases had been seen, though nothing was fitted to them."}, "values": {"stable_charges": null, "transition_levels": null}}, "DD-RSH-CAM": {"method": {"name": "DD-RSH-CAM supercell at one k-point, with the atoms relaxed from where r²SCAN left them after a search in PBEsol, and also from where the other hybrid did, and corrected for its size", "program": "Our DFT code, after the semilocal runs in VASP 6.6.1, with our own scripts for the search, the relaxations and the size correction", "known_error": "As it's run here, 20 levels of single acceptors were 0.53 eV from measured ones on average, or 122% of their mean depth, and mostly too deep. We count that as a miss. It gave no value for 4 more, which may be the harder ones. The tests of the method as it's run here weren't blind: the calculation, and our rules for which values count, were refined after results on those cases had been seen, though nothing was fitted to them."}, "values": {"stable_charges": null, "transition_levels": null}}}, "explaining_quantities": {"about": "These are for the first supercell, and the charges that came out stable, except those whose energy is only an estimate. Each functional relaxes from the last one's structure, and stops once it's predicted to gain under 8 meV more (16 in r²SCAN, after its first step), so distances may be a few hundredths of an Å off its own minimum, or still the last one's. One k-point can split bonds that should be equal, by as much as 6% for a soft centre in a narrow gap, and so a splitting of that size doesn't show a real distortion. A guest's move off its site may be false too. Orbitals are Kohn–Sham ones at the supercell's one k-point, which misses the band edges, and count from that functional's own valence-band top with no correction for the cell's charge, so they aren't transition levels. The nearest atoms needn't all be bonded.", "host_band_edges_on_r²SCAN's_structure_with_the_mean_potentials_aligned": {"r²SCAN": {"valence_band_top_eV": 0.0, "conduction_band_bottom_eV": 9.08}, "HSE06": {"valence_band_top_eV": -1.18, "conduction_band_bottom_eV": 9.34}}, "r²SCAN": {"moments_and_shares": "within VASP's atomic spheres", "nearest_atoms_of_the_replaced_atom_Å": {"F": [1.8, 1.8, 1.8, 1.8, 1.8, 1.8]}, "by_charge": {"+2": {"is_settled": false, "nearest_atoms_Å": {"F": [2.19, 2.28, 2.4, 2.44, 2.46, 2.59]}, "guest_off_its_site_Å": 0.92, "largest_move_of_a_host_atom_Å": 2.09, "the_cell's_moment_μB": 3, "moment_on_the_guest_μB": -0.01, "highest_filled_orbital": {"eV": 0.27, "percent_on_the_guest": 1}, "lowest_empty_orbital": {"eV": 0.89, "percent_on_the_guest": 0}}, "0": {"is_settled": false, "nearest_atoms_Å": {"F": [2.23, 2.23, 2.24, 2.25, 2.27, 2.39]}, "guest_off_its_site_Å": 0.23, "largest_move_of_a_host_atom_Å": 0.91, "percent_of_the_trapped_carrier_on_the_guest": 2}, "-1": {"is_settled": false, "nearest_atoms_Å": {"F": [2.24, 2.24, 2.24, 2.25, 2.25, 2.25]}, "guest_off_its_site_Å": 0.03, "largest_move_of_a_host_atom_Å": 0.55, "the_cell's_moment_μB": 0, "highest_filled_orbital": {"eV": 0.82, "percent_on_the_guest": 4}, "lowest_empty_orbital": {"eV": 9.96, "percent_on_the_guest": 2}}}}, "HSE06": {"moments_and_shares": "Hirshfeld's and Voronoi's, in our DFT code", "nearest_atoms_of_the_replaced_atom_Å": {"F": [1.8, 1.8, 1.8, 1.8, 1.8, 1.8]}, "by_charge": {"+2": {"is_settled": false, "nearest_atoms_Å": {"F": [2.16, 2.27, 2.42, 2.45, 2.46, 2.59]}, "guest_off_its_site_Å": 0.94, "largest_move_of_a_host_atom_Å": 2.1, "the_cell's_moment_μB": 3, "moment_on_the_guest_μB": 0.0, "highest_filled_orbital": {"eV": 0.28, "percent_on_the_guest": 0}, "lowest_empty_orbital": {"eV": 3.12, "percent_on_the_guest": 0}}, "+1": {"is_settled": false, "nearest_atoms_Å": {"F": [2.24, 2.26, 2.29, 2.37, 2.45, 2.61]}, "guest_off_its_site_Å": 0.86, "largest_move_of_a_host_atom_Å": 2.15, "the_cell's_moment_μB": 2, "moment_on_the_guest_μB": 0.0, "highest_filled_orbital": {"eV": 0.72, "percent_on_the_guest": 0}, "lowest_empty_orbital": {"eV": 3.23, "percent_on_the_guest": 0}}, "0": {"is_settled": false, "nearest_atoms_Å": {"F": [2.22, 2.22, 2.23, 2.25, 2.28, 2.38]}, "guest_off_its_site_Å": 0.22, "largest_move_of_a_host_atom_Å": 0.91, "the_cell's_moment_μB": 1, "moment_on_the_guest_μB": 0.01, "highest_filled_orbital": {"eV": 0.83, "percent_on_the_guest": 3}, "lowest_empty_orbital": {"eV": 2.87, "percent_on_the_guest": 2}}, "-1": {"is_settled": false, "nearest_atoms_Å": {"F": [2.23, 2.23, 2.23, 2.24, 2.24, 2.24]}, "guest_off_its_site_Å": 0.02, "largest_move_of_a_host_atom_Å": 0.54, "the_cell's_moment_μB": 0, "highest_filled_orbital": {"eV": 0.81, "percent_on_the_guest": 4}, "lowest_empty_orbital": {"eV": 11.42, "percent_on_the_guest": 1}}}}, "DD-RSH-CAM": {"moments_and_shares": "Hirshfeld's and Voronoi's, in our DFT code", "nearest_atoms_of_the_replaced_atom_Å": {"F": [1.77, 1.77, 1.77, 1.77, 1.77, 1.77]}, "by_charge": {"+3": {"is_settled": false, "nearest_atoms_Å": {"F": [2.19, 2.21, 2.37, 2.49, 2.64, 2.73]}, "guest_off_its_site_Å": 1.18, "largest_move_of_a_host_atom_Å": 2.38, "the_cell's_moment_μB": 4, "moment_on_the_guest_μB": 0.01, "highest_filled_orbital": {"eV": 0.35, "percent_on_the_guest": 0}, "lowest_empty_orbital": {"eV": 8.8, "percent_on_the_guest": 1}}, "+2": {"is_settled": false, "nearest_atoms_Å": {"F": [2.2, 2.23, 2.29, 2.33, 2.5, 2.6, 2.73]}, "guest_off_its_site_Å": 0.9, "largest_move_of_a_host_atom_Å": 2.22, "the_cell's_moment_μB": 3, "moment_on_the_guest_μB": 0.01, "highest_filled_orbital": {"eV": 0.44, "percent_on_the_guest": 0}, "lowest_empty_orbital": {"eV": 8.76, "percent_on_the_guest": 0}}, "+1": {"is_settled": false, "nearest_atoms_Å": {"F": [2.22, 2.24, 2.26, 2.26, 2.48]}, "guest_off_its_site_Å": 0.9, "largest_move_of_a_host_atom_Å": 2.26, "the_cell's_moment_μB": 2, "moment_on_the_guest_μB": 0.01, "highest_filled_orbital": {"eV": 0.69, "percent_on_the_guest": 0}, "lowest_empty_orbital": {"eV": 9.23, "percent_on_the_guest": 0}}, "0": {"is_settled": false, "nearest_atoms_Å": {"F": [2.2, 2.2, 2.23, 2.23, 2.29, 2.53]}, "guest_off_its_site_Å": 0.38, "largest_move_of_a_host_atom_Å": 1.94, "the_cell's_moment_μB": 1, "moment_on_the_guest_μB": 0.0, "highest_filled_orbital": {"eV": 0.77, "percent_on_the_guest": 1}, "lowest_empty_orbital": {"eV": 10.46, "percent_on_the_guest": 1}}, "-1": {"is_settled": false, "nearest_atoms_Å": {"F": [2.21, 2.22, 2.22, 2.23, 2.23, 2.24]}, "guest_off_its_site_Å": 0.01, "largest_move_of_a_host_atom_Å": 0.59, "the_cell's_moment_μB": 0, "highest_filled_orbital": {"eV": 0.84, "percent_on_the_guest": 5}, "lowest_empty_orbital": {"eV": 16.43, "percent_on_the_guest": 1}}}}}, "structure": {"host": {"relaxed_in": "r²SCAN", "relaxed_by": "our DFT code", "cell": {"a": 4.884, "c": 12.484}, "sites": [["Al", "6b", 0, 0, 0], ["F", "18e", 0.4135, 0, 0.25]], "starting_structure": "a measured one from the Crystallography Open Database"}, "defect_in_r²SCAN": {"supercell_vectors_Å": [[-4.884, -8.459, 0.0], [-9.768, 0.0, 0.0], [-4.884, -2.82, -8.323]], "the_16_nearest_atoms_from_the_guest_by_charge_Å": {"+2, not settled": [["F", -2.03, -0.73, 0.38], ["F", 1.05, -1.99, 0.35], ["F", -0.95, 0.25, -2.19], ["F", 1.68, -0.25, -1.74], ["F", 2.39, 0.57, -0.1], ["F", -0.67, -1.81, -1.73], ["F", -1.31, 2.45, 0.2], ["F", -1.09, 1.25, 2.28], ["F", 1.23, 1.75, 2.11], ["F", 1.91, -0.62, 2.27], ["Al", -0.17, 2.63, 1.53], ["F", -1.06, -2.28, 2.33], ["F", 2.0, 2.29, -1.72], ["F", 0.92, 3.36, 0.34], ["Al", 2.4, -2.18, 1.4], ["F", 3.41, -1.01, 0.23]], "0, not settled": [["F", 1.97, 0.22, -1.01], ["F", -1.0, 1.71, -1.02], ["F", -1.72, -0.04, 1.43], ["F", 1.1, -1.31, 1.46], ["F", 0.77, 1.65, 1.36], ["F", -0.98, -1.68, -1.38], ["F", 1.44, -2.92, -0.71], ["F", -3.29, 0.5, -0.79], ["F", -1.91, -2.65, 1.12], ["F", 1.07, -1.69, -2.84], ["F", -1.94, 0.11, -2.89], ["Al", -2.44, 1.65, -1.94], ["Al", 0.19, -2.96, -1.92], ["F", 1.05, 1.84, -2.85], ["Al", 2.63, 1.51, -1.94], ["Al", -2.43, -1.32, 2.32]], "-1, not settled": [["F", 0.84, 1.69, 1.22], ["F", 1.02, -1.58, 1.22], ["F", 1.84, 0.11, -1.28], ["F", -1.89, -0.12, 1.21], ["F", -0.83, -1.66, -1.27], ["F", -1.05, 1.54, -1.27], ["F", 3.37, -0.37, 0.96], ["F", -1.39, 3.11, 0.96], ["F", 1.99, 2.75, -1.01], ["F", -2.03, -2.75, 0.96], ["F", 1.37, -3.12, -1.02], ["Al", 2.48, -1.49, 2.11], ["F", -3.41, 0.36, -1.02], ["Al", 0.03, 2.9, 2.11], ["Al", -2.55, -1.42, 2.1], ["Al", 2.51, 1.41, -2.16]]}}}, "notes": {"on all the methods": ["Charges from +3 to −1 were calculated, in a supercell of 64 atoms whose images lie 9.8 Å apart. There, at one mean-value k-point, away from Γ, VASP relaxed 32 defect structures with PBEsol, and then, with r²SCAN, the best at each charge that the defect held. A relaxation stops, often at its first step in the second functional, once it is predicted to gain under 4 meV more in the first or 8 meV in the second (16 after its first step), and that gain is counted. One that runs out of steps may have up to 50 meV left. The size correction (after Kumagai and Oba) uses a static permittivity of 4.7 to 5.0 by axis.", "At a charge of +3 and +1 at least one starting structure didn't settle, or moved atoms too far out for this cell, and is left out.", "Only the nearest neighbours are listed, so longer bonds may be left out.", "Every value leaves out spin–orbit coupling, which in r²SCAN hardly changes the host's gap.", "The host was relaxed with its symmetry kept. On a coarser k-mesh that both codes took, VASP's gap with the supercell's PAW files differs from our DFT code's in HSE06 by −0.041 eV (−0.4%), and in DD-RSH-CAM by −0.172 eV (−1.1%). The conduction-band bottom is set by our DFT code's gap, so depths below it from VASP's cells would change by as much against VASP's own.", "DD-RSH-CAM's share of exact exchange comes from the electronic permittivity in r²SCAN, and wasn't made self-consistent. Fitted to the screening in the random-phase approximation on r²SCAN's bands, its inverse range is 1.55 Å⁻¹.", "The search can miss a lower structure. In the quickest 59 settled defects of a random sample, twelve further random starting structures at each charge that they held lowered the least energy at some Fermi level by over 0.1 eV in 8, in r²SCAN's first supercell, and by up to 1.3 eV (26% of that gap). This record's search had no such random structures.", "To scale any error here, 0.1 eV is 0.95% of this crystal's gap in HSE06. The tests and other runs of ours that the methods' notes cite mostly used earlier builds of the programs."], "on r²SCAN": ["The band edges are HSE06's, by our DFT code, 10.5 eV apart, with the top placed by VASP. Aligned by the mean electrostatic potential, HSE06's valence-band top lies 1.18 eV below r²SCAN's, and its conduction-band bottom 0.26 eV above r²SCAN's, whose gap is 9.08 eV with the supercell's settings. Unless it is said below, a deep level stays put while those edges move, so its depth changes by that edge's shift.", "The defect's levels aren't settled, since at a charge of +3 and +1 a run didn't finish or didn't settle.", "The study goes on without counting those runs of the defect, so none of the numbers below is settled. As the Fermi level rises through the gap, the defect's charge goes from +2 to 0, then −1. (+2/0) isn't settled: at a charge of +1, a state that holds its electron may be missing. (0/−1) lies 3.55 eV above the valence-band top and 6.97 eV below the conduction-band bottom: its hole traps itself on a pair of F that were 2.37 Å apart. That comes from the closed shell's own orbital, counted from the band edge, which avoids the self-interaction that spreads such a carrier. This level moves with that edge, so HSE06's shift is no part of its depth. A missing state could only deepen the acceptor level.", "At a charge of −1, it has 6 F at 2.25 Å, where Al had 6 F at 1.80 Å. At a charge of +2, with three unpaired electrons and 88% of the atoms' spin on five F, it has 6 F at 2.19 to 2.59 Å, where Al had 6 F at 1.80 Å, and lies 0.9 Å off the site, and one F atom has moved 2.1 Å off its site. At a charge of 0 the defect has the trapped hole. It is shared by two F, which close from 2.37 to 1.90 Å and hold 52% and 43% of its orbital.", "Formation energy, not settled: 2.12 eV with the Fermi level in mid-gap (3.52 eV at the valence-band top and −3.14 eV at the conduction-band bottom), under the conditions of growth that favour the defect most, with chemical potentials, counted from the elements at 0 K, of −10.71 eV for Sr and −12.23 eV for Al, in equilibrium with F₂ gas at 1000 K and 1 bar and solid SrAlF₅ from the Materials Project. Where the energy is below zero, the defect would form until it had moved the Fermi level.", "At a charge of 0 the defect can capture an electron from the conduction-band bottom, which frees 6.97 eV. Its luminescence isn't settled, since its levels aren't, so these numbers are only for information. The atoms then move, by 4.1 amu^½ Å in mass-weighted distance, and give 2.56 eV to phonons, so the emission peaks at 4.41 eV. Of that relaxation, 0.55 eV is the correction for the cell's size, mostly for the ions' polarisation beyond it. The motion and its forces are only those within the cell. By the forces that set off that motion, the phonons' mean energy is 72 meV, and so the Huang–Rhys factor is 36. That makes the band 1.01 eV wide at half its height in the cold, and 1.07 eV at 300 K. The two states' parabolas cross 1.9 eV up, which is the classical barrier to capture without light. Any error in HSE06's gap passes into these energies.", "These further numbers aren't settled. A state at a charge of +1 isn't counted, since this method can't put a further, loosely held hole on the same footing as the trapped first one. If it is counted, then by r²SCAN's own states, at +3, +2, +1, 0 and −1, without the trapped one, (+2/+1) lies 0.73 eV above the valence-band top, and (+1/−1) lies 1.56 eV above the valence-band top.", "The chemical potentials rest on energies at 0 K in r²SCAN, by our DFT code, of the elements, the host and any competing phases, each relaxed within its symmetry and searched for lower magnetic states in small cells. Those phases were picked from lists of known and predicted crystals by earlier calculations and learned potentials' estimates, so one may have been missed. Unmeasured cells that seem to be only the host with a little of the guest weren't counted."], "on HSE06": ["The defect's levels aren't settled, since at a charge of +3 and +1 a run didn't finish or didn't settle. The study goes on without counting those runs of the defect, so none of the numbers below is settled.", "Our DFT code then relaxed the perfect cell and ten of the defect's structures in HSE06, on the same lattice. The perfect cell's atoms moved by up to 0.01 Å, which gained 0.02 eV, and the defect's structures were given the same moves beforehand. The valence-band top and the gap of 10.54 eV are HSE06's by our DFT code for the crystal's own cell, whose atoms were relaxed likewise, but on a k-mesh and with its symmetry kept. That widened the gap by 0.03 eV.", "At each structure's end our DFT code searched for a lower electronic state, with the net spin free. The atoms were held in that search, so it can miss a state that is lower only once they have moved. For the states that count it found none more than 0.03 eV lower.", "At a charge of +3 the defect was also relaxed from the structure and spin that it has in DD-RSH-CAM, which gave no clearly lower state that it holds tightly. At a charge of +2 the defect was also relaxed from the structure and spin that it has in DD-RSH-CAM, which gave no clearly lower state that it holds tightly. At a charge of +1 the defect was also relaxed from the structure and spin that it has in DD-RSH-CAM, which gave the state that counts, whose gain on relaxing is from there. At a charge of 0 the defect was also relaxed from the structure and spin that it has in DD-RSH-CAM, which gave no clearly lower state that it holds tightly.", "As the Fermi level rises through the gap, the defect's charge goes from +2 to +1, then 0, then −1. (+2/+1) lies 0.34 eV above the valence-band top and 10.21 eV below the conduction-band bottom. (+1/0) lies 0.97 eV above the valence-band top and 9.58 eV below the conduction-band bottom. (0/−1) lies 1.75 eV above the valence-band top and 8.80 eV below the conduction-band bottom.", "Counting from the valence-band top, the study from r²SCAN's energies, in HSE06's gap of 10.52 eV on r²SCAN's structure, has (+2/0) unsettled at 0.15 eV; (0/−1) at 3.55 eV. That study's energy at a charge of 0 isn't plain r²SCAN's, whose self-interaction tends to spread a carrier. The trapped hole's energy is taken from its orbital, as calculated in the same structure without that carrier.", "At a charge of −1, it has 6 F at 2.24 Å, where Al had 6 F at 1.80 Å. At a charge of 0, with one unpaired electron and 93% of the atoms' spin on two F, it has 6 F at 2.22 to 2.38 Å, where Al had 6 F at 1.80 Å, and one F atom has moved 0.9 Å away from the defect's site. At a charge of +1, with two unpaired electrons and 85% of the atoms' spin on three F, it has 6 F at 2.24 to 2.61 Å, where Al had 6 F at 1.80 Å, and lies 0.9 Å off the site, and one F atom has moved 2.2 Å off its site. At a charge of +2, with three unpaired electrons and 95% of the atoms' spin on five F, it has 6 F at 2.16 to 2.59 Å, where Al had 6 F at 1.80 Å, and lies 0.9 Å off the site, and one F atom has moved 2.1 Å off its site.", "The defect's own relaxation in HSE06 gained 1.12 eV at +3, 0.12 eV at +2, 0.46 eV at +1, 0.01 eV at 0 and 0.01 eV at −1. With self-interaction taken out, the study in r²SCAN traps a hole 3.55 eV from the valence-band top, at a charge of 0. Methods can differ by half an eV or more on such a carrier, even on one structure.", "At a charge of 0 the defect can capture an electron from the conduction-band bottom, which frees 8.80 eV. Its luminescence isn't settled, since its levels aren't, so these numbers are only for information. Of that relaxation, 0.48 eV is the correction for the cell's size, mostly for the ions' polarisation beyond it. The motion and its forces are only those within the cell. By the forces that set off that motion, the phonons' mean energy is 72 meV, and so the Huang–Rhys factor is 37. That makes the band 1.03 eV wide at half its height in the cold, and 1.09 eV at 300 K. The two states' parabolas cross 3.6 eV up, which is the classical barrier to capture without light. Any error in HSE06's gap passes into these energies."], "on DD-RSH-CAM": ["The defect's levels aren't settled, since at a charge of +3 and +1 a run didn't finish or didn't settle. The study goes on without counting those runs of the defect, so none of the numbers below is settled.", "Our DFT code then relaxed the perfect cell and nine of the defect's structures in DD-RSH-CAM, on the same lattice. The perfect cell's atoms moved by up to 0.14 Å, which gained 0.98 eV, and the defect's structures were given the same moves beforehand. The valence-band top and the gap of 15.53 eV are DD-RSH-CAM's by our DFT code for the crystal's own cell, whose atoms were relaxed likewise, but on a k-mesh and with its symmetry kept. That widened the gap by 0.12 eV. DD-RSH-CAM's share of exact exchange falls from 100% at short range to 51% at long range, which is the inverse of the crystal's electronic permittivity, and is half way between at 0.3 Å.", "At each structure's end our DFT code searched for a lower electronic state, with the net spin free. The atoms were held in that search, so it can miss a state that is lower only once they have moved. At a charge of +3 the state that counts is that search's, with four unpaired electrons, and lies 0.05 eV below the state with two unpaired electrons from which the search began, which is part of its gain on relaxing.", "At a charge of +2 the defect was also relaxed from the structure and spin that it has in HSE06, which gave no clearly lower state that it holds tightly. At a charge of +1 the defect was also relaxed from the structure and spin that it has in HSE06, which gave no clearly lower state that it holds tightly. At a charge of 0 the defect was also relaxed from the structure and spin that it has in HSE06, which gave no clearly lower state that it holds tightly.", "As the Fermi level rises through the gap, the defect's charge goes from +3 to +2, then +1, then 0, then −1. (+3/+2) lies 2.55 eV above the valence-band top and 12.98 eV below the conduction-band bottom. (+2/+1) lies 2.95 eV above the valence-band top and 12.57 eV below the conduction-band bottom. (+1/0) lies 4.51 eV above the valence-band top and 11.02 eV below the conduction-band bottom. (0/−1) lies 5.19 eV above the valence-band top and 10.33 eV below the conduction-band bottom.", "Counting from the valence-band top, the study from r²SCAN's energies, in HSE06's gap of 10.5 eV, has (+2/0) unsettled at 0.15 eV; (0/−1) at 3.55 eV. That puts (0/−1) 6.97 eV below HSE06's conduction-band bottom. That study's energy at a charge of 0 isn't plain r²SCAN's, whose self-interaction tends to spread a carrier. The trapped hole's energy is taken from its orbital, as calculated in the same structure without that carrier.", "At a charge of −1, it has 6 F at 2.21 to 2.24 Å, where Al had 6 F at 1.77 Å. At a charge of 0, with one unpaired electron and 94% of the atoms' spin on one F, it has 6 F at 2.20 to 2.53 Å, where Al had 6 F at 1.77 Å, and lies 0.4 Å off the site, and one F atom has moved 1.9 Å off its site. At a charge of +2, with three unpaired electrons and 94% of the atoms' spin on three F, it has 6 F at 2.20 to 2.60 Å, where Al had 6 F at 1.77 Å, and lies 0.9 Å off the site, and one F atom has moved 2.2 Å off its site. At a charge of +3, with four unpaired electrons and 94% of the atoms' spin on four F, it has 5 F at 2.19 to 2.64 Å, where Al had 6 F at 1.77 Å (of which 1 F is now 2.76 Å away), and lies 1.2 Å off the site, and one F atom has moved 2.4 Å off its site.", "The defect's own relaxation in DD-RSH-CAM gained 2.27 eV at +3, 1.43 eV at +2, 1.93 eV at +1, 2.19 eV at 0 and 0.21 eV at −1. With self-interaction taken out, the study in r²SCAN traps a hole 3.55 eV from the valence-band top, at a charge of 0. Methods can differ by half an eV or more on such a carrier, even on one structure.", "At a charge of 0 the defect can capture an electron from the conduction-band bottom, which frees 10.33 eV. Its luminescence isn't settled, since its levels aren't, so these numbers are only for information. The atoms then move, by 8.2 amu^½ Å in mass-weighted distance, and give 3.96 eV to phonons, so the emission peaks at 6.37 eV. Of that relaxation, 0.57 eV is the correction for the cell's size, mostly for the ions' polarisation beyond it. The motion and its forces are only those within the cell. By the forces that set off that motion, the phonons' mean energy is 33 meV, and so the Huang–Rhys factor is 121. That makes the band 0.85 eV wide at half its height in the cold, and 1.13 eV at 300 K. The two states' parabolas cross 2.6 eV up, which is the classical barrier to capture without light. Any error in DD-RSH-CAM's gap passes into these energies."]}, "run_times": ["HSE06 single point, with a search for lower states, in our DFT code, 2 runs (64 atoms): 53 to 109 s each on 8 vCPUs (AMD EPYC).", "HSE06 relaxation, with a search for lower states, in our DFT code, 12 runs (64 atoms): 71 to 4,381 s each on 8 vCPUs (AMD EPYC, Intel Xeon).", "HSE06 band edges of the host in our DFT code (8 atoms): 6 s on 16 vCPUs (AMD EPYC).", "HSE06 relaxation of the host's own cell in our DFT code (8 atoms): 19 s on 8 vCPUs (AMD EPYC).", "HSE06 band edges of the host in our DFT code (8 atoms): 10 s on 8 vCPUs (AMD EPYC).", "DD-RSH-CAM single point, with a search for lower states, in our DFT code, 2 runs (64 atoms): 125 to 190 s each on 8 vCPUs (AMD EPYC).", "DD-RSH-CAM relaxation, with a search for lower states, in our DFT code, 11 runs (64 atoms): 182 to 8,292 s each on 8 vCPUs (AMD EPYC, Intel Xeon).", "DD-RSH-CAM band edges of the host in our DFT code (8 atoms): 11 s on 16 vCPUs (AMD EPYC).", "DD-RSH-CAM relaxation of the host's own cell in our DFT code (8 atoms): 32 s on 8 vCPUs (AMD EPYC).", "DD-RSH-CAM band edges of the host in our DFT code (8 atoms): 18 s on 8 vCPUs (AMD EPYC)."]}